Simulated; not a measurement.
{"formula": "CuIn3Se5", "space_group": "P1", "property": "effective masses", "method": {"name": "r²SCAN+rVV10 without spin–orbit coupling or phonons, as the bare bands' conductivity masses, averaged over each edge's carriers at 300 K", "program": "The DFT code and BoltzTraP2 26.3.1"}, "notes": ["A carrier's mass is the harmonic mean over directions.", "The distance to the next band is the least at one k-point, among the states within 0.1 eV of the edge.", "Spin–orbit coupling on its heavy atoms can change the masses markedly.", "The remaining notes are on the crystal's structure and ground state.", "r²SCAN+rVV10 puts Cu's and Ag's filled d levels too high, so such a compound's gap is typically 0.6 to 1.1 eV too narrow, and can close."], "caution": "Some of these results are doubtful; see the notes after them.", "structure": {"cell": {"a": 5.736, "b": 7.06, "c": 7.08, "alpha": 80.2, "beta": 66.19, "gamma": 66.24}, "sites": [["Cu", "1a", 0, 0, 0], ["In", "1a", 0.4312, 0.3665, 0.8015], ["In", "1a", 0.6547, 0.5809, 0.1975], ["In", "1a", 0.8395, 0.8003, 0.5813], ["Se", "1a", 0.0921, 0.2536, 0.1195], ["Se", "1a", 0.2747, 0.4571, 0.484], ["Se", "1a", 0.4509, 0.7052, 0.9007], ["Se", "1a", 0.6509, 0.9188, 0.2889], ["Se", "1a", 0.9229, 0.0933, 0.683]], "relaxed_in": "r²SCAN+rVV10", "starting_structure": "a calculated one from the Materials Project"}, "values": {"electron_mass_mₑ": 0.11, "electron_masses_by_direction_mₑ": {"at 7° from [1−1−1]": 0.13, "across that direction": 0.11}, "electron_density_of_states_mass_mₑ": 0.1, "effective_density_of_conduction_states_at_300_K_per_cm3": 8.4e+17, "conduction_bottom_at": "Γ", "distance_to_the_next_conduction_band_eV": 2.4, "hole_mass_mₑ": 0.83, "hole_masses_by_direction_mₑ": {"at 18° from the normal to the ab plane": 0.46, "at 5° from a": 0.89, "at 18° from the normal to the ac plane": 3.1}, "hole_density_of_states_mass_mₑ": 1.3, "effective_density_of_valence_states_at_300_K_per_cm3": 3.7e+19, "valence_top_at": "Γ", "distance_to_the_next_valence_band_eV": 0.02}, "ground_state": {"method": "r²SCAN+rVV10", "program": "dft", "energy_above_hull_meV_per_atom": 4, "magnetic_order": "none"}, "notes_on_the_results": {"notes": ["The gap of these bands, 0.55 eV, is well under HSE06's with spin–orbit coupling, 1.16, so a light band's mass is probably too light."], "on_the_method": {"known_error": "These bands' gap is far from HSE06's, which our tests don't cover, and a light band's mass can then be off by a factor of two or more."}}, "run_times": {"this_property": ["r²SCAN+rVV10 single point with band energies, 5 runs (9 atoms, 120 k-points): from 18 s (bands at 128 k-points) to 30 s (bands at 320 k-points) on 16 vCPUs (AMD EPYC), summing to 2.1 min.", "BoltzTraP2, band interpolation and Boltzmann transport (9 atoms, 4 bands, 660 irreducible k-points): 11 s on 4 vCPUs (Intel Xeon).", "Together these used 35 vCPU-minutes."]}}